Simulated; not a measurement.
{"formula": "K4UTa3O12", "space_group": "Im-3m", "property": "Bader charges", "method": {"name": "r²SCAN+U (U = 1 eV on uranium), with Bader's analysis of the density", "program": "our DFT code", "known_error": "In our tests on over 100 crystals, our DFT code's and VASP's mean charges of an element differed by 0.01 e in the median, and by about 0.3 e at most, in perchlorates, where our DFT code's match a calculation with all the electrons."}, "notes": ["A Bader charge is not an oxidation state: in a salt it's usually smaller, and in an alloy it also counts how the atoms share the space.", "Our own script averages the atoms' charges, and gives any maximum of the density on a bond between two like atoms of a non-metal or metalloid to those atoms.", "The values leave out spin–orbit coupling.", "The remaining notes are on the crystal's structure and ground state.", "The ground state's moments on uranium are the spins alone, without the orbital moments that spin–orbit coupling brings. The real moments on uranium, and their order, may be quite different, or they may vanish.", "In our tests on UO₂, CeO₂ and CeF₃, the gap in r²SCAN+U was about 1 to 3 eV too narrow (against the measured gaps in Chen and Kaltsoyannis, J. Phys. Chem. C 126, 11426, 2022; Lukens et al., Chemical Science, 2023; and Itoh et al., Journal of Luminescence, 2009).", "With spin–orbit coupling a gap in r²SCAN+U is usually too narrow, so it needn't be nearer the real one than the gap without.", "r²SCAN+U can choose the wrong magnetic order, or give one to a crystal that really has none."], "caution": "The crystal's structure or ground state is in some doubt; see the notes after the results.", "structure": {"cell": {"a": 8.146}, "sites": [["K", "8c", 0.25, 0.25, 0.25], ["U", "2a", 0, 0, 0], ["Ta", "6b", 0, 0.5, 0.5], ["O", "12d", 0.25, 0, 0.5], ["O", "12e", 0.2605, 0, 0]], "relaxed_in": "r²SCAN+U (U = 1 eV on uranium)", "starting_structure": "a calculated one from the Alexandria database"}, "values": {"mean_charges_e": {"K": 0.84, "U": 2.87, "Ta": 3.03, "O": -1.28}, "mean_basin_volumes_Å3": {"K": 16.2, "U": 14.6, "Ta": 9.2, "O": 13.6}}, "ground_state": {"method": "r²SCAN+U", "program": "our DFT code", "energy_above_hull_meV_per_atom": 29, "magnetic_order": "antiferromagnetic"}, "notes_on_the_results": {"notes": ["The remaining notes are on the crystal's structure and ground state.", "The spins lie 7.1 Å or more apart and hardly couple, so they would be paramagnetic at all but the lowest temperatures.", "The ground state's band edges weren't searched for again with spin–orbit coupling, so its gap with that may be too wide."]}, "run_times": {"this_property": ["Our DFT code, r²SCAN+U single point with Bader charges (40 atoms, 108 k-points, spin-polarised): 56 s on 16 vCPUs (Intel Xeon)."]}}